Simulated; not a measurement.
{"formula": "NaMn2Mo2O10H3", "space_group": "C2/m", "property": "band gap", "method": {"name": "HSE06, without phonons or spin–orbit coupling", "program": "dft", "known_error": "In our tests on 44 magnetic insulators of 3d metals, HSE06 missed the measured gap, mostly an edge of absorption, by 0.7 eV on average, and was usually too wide."}, "notes": ["Whether the gap is direct is judged in the zone of the magnetic cell, which is twice as large as the crystal's primitive cell and folds its bands.", "Excitations within a partly filled d shell can absorb light far below this gap.", "The remaining notes are on the crystal's structure and ground state.", "r²SCAN+U can choose the wrong magnetic order, or give one to a crystal that really has none."], "structure": {"cell": {"a": 9.473, "b": 6.529, "c": 7.679, "beta": 115.97}, "sites": [["Na", "2a", 0, 0, 0], ["Mn", "4f", 0.25, 0.25, 0.5], ["Mo", "4i", 0.4149, 0, 0.2057], ["O", "4i", 0.142, 0, 0.5825], ["O", "4i", 0.2573, 0, 0.9774], ["O", "4i", 0.3306, 0, 0.3778], ["O", "8j", 0.0337, 0.2804, 0.2353], ["H", "2c", 0, 0, 0.5], ["H", "4i", 0.1737, 0, 0.7223]], "relaxed_in": "r²SCAN+U (U = 1.7 eV on Mn and 2.7 eV on Mo)", "starting_structure": "a calculated one from the Materials Project"}, "values": {"band_gap_eV": 3.49, "gap_type": "direct", "least_direct_gap_eV": 3.49, "sizes_of_the_largest_moments_within_atomic_spheres_μB": {"Mn": 4.25}}, "ground_state": {"method": "r²SCAN+U", "program": "dft", "energy_above_hull_meV_per_atom": 0, "band_gap_eV": 2.55, "magnetic_order": "antiferromagnetic"}, "run_times": {"this_property": ["HSE06 single point with band energies (36 atoms, 24 k-points, bands at 4 k-points, spin-polarised): 86 s on 16 vCPUs (AMD EPYC)."]}}